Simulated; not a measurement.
{"formula": "LiCl2", "space_group": "P-1", "property": "refractive index and optical absorption", "method": {"name": "r²SCAN+rVV10 by independent particles, moved to HSE06's gap, without excitons, local fields, phonons or spin–orbit coupling", "program": "dft", "known_error": "In our tests on 54 crystals with direct gaps over 1.2 eV, it missed the refractive index measured below the gap by 3% on average, while Abbe numbers were about a quarter too high, and absorption near the edge was often only half the measured."}, "notes": ["Local fields, which are strong in a molecule or a molecular ion, would lower the index most along its bonds, and can halve the birefringence.", "The onsets rest on HSE06's gap, which is too narrow in such halides, and leave out excitons, which lower a real edge and so take back part of that error. In our tests on five, that gap lay from 1.5 eV under the measured edge of absorption to 0.3 above it.", "Coordinates of k are in the reciprocal axes of the conventional cell.", "The remaining notes are on the crystal's structure and ground state.", "The gap of a halide in r²SCAN+rVV10 is typically 25 to 35% too narrow, by our tests."], "caution": "The crystal's structure or ground state is in some doubt; see the notes after the results.", "values": {"refractive_index_at_long_wavelengths": 1.8, "electronic_permittivity": 3.32, "refractive_index_at_589_nm": 1.85, "refractive_index_at_589_nm_by_polarisation": {"at 37° from a": 1.61, "at 40° from c": 1.63, "at 45° from b": 2.32}, "birefringence_at_long_wavelengths": 0.604, "birefringence_at_589_nm": 0.713, "abbe_number": 21, "onset_of_direct_absorption_at_1_per_μm_eV": 4.15, "onset_above_band_gap_eV": 0.0, "onset_of_direct_absorption_at_10_per_μm_eV": 4.38, "direct_absorption_at_589_nm_per_μm": 0, "efficiency_of_an_ideal_solar_cell_0.5_μm_thick_by_direct_absorption_percent": 0.0}, "structure": {"cell": {"a": 3.835, "b": 4.847, "c": 7.049, "alpha": 105.27, "beta": 80.59, "gamma": 92.24}, "sites": [["Li", "2i", 0.2655, 0.2206, 0.4231], ["Cl", "2i", 0.0662, 0.1959, 0.0829], ["Cl", "2i", 0.2931, 0.7031, 0.3641]], "relaxed_in": "r²SCAN+rVV10", "starting_structure": "a calculated one from the Alexandria database"}, "ground_state": {"method": "r²SCAN+rVV10", "program": "dft", "energy_above_hull_meV_per_atom": 48, "magnetic_order": "none"}, "notes_on_the_results": {"notes": ["Every transition is moved up by 1.11 eV, which makes the least direct gap 4.15 eV, as in HSE06. That is also its band gap.", "The transition across r²SCAN+rVV10's least direct gap, at the zone-boundary point k = (0.5, 0.5, 0), is weak: its Kane energy 2|p|²/m is 0.77 eV, as a mean over polarisations. The first transition at that point whose mean Kane energy is 1 eV or more lies 0.84 eV higher.", "Some polarisation reaches 1 per μm at 4.15 eV, and at 4.65 eV all of them do, a spread of 0.50 eV. The first polarisation lies at 54° from b and the last at 32° from c, 82° apart.", "Up to 11 eV, the mean ε₂, smoothed by 0.1 eV, has peaks of 7.0 at 4.8 eV and 5.6 at 9.5 eV.", "The mean indices, the absorption, its onsets and the efficiency are from n and k averaged over the three principal polarisations, whose permittivities are the eigenvalues of the complex tensor. The electronic permittivity is the mean of those eigenvalues in the static limit, and so needn't be the mean index squared.", "At photon energies where a polarisation has a negative ε₁ and an ε₂ under 0.05, it reflects light and hardly absorbs it, so its k counts as zero in the absorption, the onsets and the efficiency.", "The remaining notes are on the crystal's structure and ground state.", "The crystal's relaxation moved far from the starting structure."]}, "run_times": {"this_property": ["HSE06 single point with band energies (6 atoms, 48 k-points, bands at 9 k-points): 5 s on 16 vCPUs (AMD EPYC).", "r²SCAN+rVV10 single point with independent-particle optics (6 atoms, 144 k-points, 42 bands, k·p interpolation between the k-points): 17 s on 4 vCPUs (AMD EPYC).", "r²SCAN+rVV10 single point with independent-particle optics (6 atoms, 144 k-points, 1 k-point for the optics, 12 empty bands): 10 s on 4 vCPUs (AMD EPYC).", "Together these used 3.1 vCPU-minutes."]}}